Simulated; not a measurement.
{"formula": "KLi2SiF8", "space_group": "P-1", "property": "magnetic ground state among collinear orders", "method": {"name": "r²SCAN", "program": "dft", "known_error": "On insulators without a U in our tests, it told rightly whether a magnet has a net moment or is an antiferromagnet in 124 of 135, missed measured ordered moments by 0.4 μB on average, and gave an order to 9 of 22 that really have none. Its competing phases and elements may have used any of our builds. Put on one zero, their energies agreed within 0.13 meV per atom in nine of ten, but about one magnetic run in fifty ended in another state."}, "notes": ["The moments are spins alone, and a site's is that within a sphere whose radius is about 0.4 of its atom's shortest bond.", "A label such as F4 counts that element's sites, in the structure's order.", "Where the moments lie on non-metals, the gap in r²SCAN can be far narrower than a hybrid functional's."], "caution": "Some of these results are doubtful; see the notes after them.", "values": {"magnetic_order": "ferromagnetic", "kind_of_order_is_decided_in_this_method": false, "net_moment_μB_per_formula_unit": 1.0, "magnetisation_T": 0.079, "site_moments_μB": {"F4": 0.48}}, "structure": {"cell": {"a": 4.47, "b": 4.483, "c": 7.368, "alpha": 94.69, "beta": 92.26, "gamma": 89.85}, "sites": [["K", "1a", 0, 0, 0], ["Li", "2i", 0.4963, 0.5194, 0.6799], ["Si", "1b", 0, 0, 0.5], ["F", "2i", 0.1756, 0.1769, 0.3412], ["F", "2i", 0.1893, 0.205, 0.6713], ["F", "2i", 0.2752, 0.7353, 0.4974], ["F", "2i", 0.4855, 0.6704, 0.9282]], "relaxed_in": "r²SCAN", "starting_structure": "a calculated one from the Alexandria database"}, "ground_state": {"method": "r²SCAN", "program": "dft", "energy_above_hull_meV_per_atom": 57}, "notes_on_the_results": {"notes": ["The lowest orders that were compared lie within 1 meV per magnetic atom of each other, so in this method the crystal would order only below about 10 K, if at all, unless other pairs of spins couple more strongly.", "Started from a learned potential's guess instead, DFT relaxes the crystal into another form, with space group C2/m and 12.54 Å³ per atom, which is 8 meV per atom lower, and which the energy above the hull doesn't count. That form is ferromagnetic, with moments of up to 0.48 μB within atomic spheres.", "The magnetic order is undecided, since the lowest states are too close to rank with confidence. One of them has opposed spins and no net moment, and the values are for another.", "This is the lowest state found from 17 collinear starts. With the full k-points, and relaxed only where that promised a gain, the best other state, in which the share of F4–F4 pairs that are opposed is none at 3.06 Å, none at 4.48 Å and all at 6.38 Å, lies within 0.1 meV per magnetic atom of it. The atoms that count as magnetic here are 1/4 of the F."]}}